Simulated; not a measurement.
{"formula": "YMg2Co", "space_group": "P-1", "property": "electric field gradients and quadrupole couplings", "method": {"name": "r²SCAN", "program": "dft", "known_error": "In our tests on 74 crystals, none a known magnet or with a U, 83 quadrupole couplings lay typically 10% from the measured ones, but small ones can be far off, and in four salts with nearly degenerate d orbitals Fe's Mössbauer splittings were mostly 1.6 to 3 times too large."}, "notes": ["The gradients are for atoms at rest. Vzz is the tensor's principal value of largest size. A coupling is the size of eQVzz/h, for the isotope's tabulated quadrupole moment Q (Stone, IAEA, INDC(NDS)-0833, 2021). A site's number counts its element's sites in the structure's order.", "The gradients are those of the magnetic state, whose order, uneven filling of the orbitals or slight distortion can give a site a gradient or an asymmetry that the structure's symmetry forbids. Where it makes a site's atoms differ, the largest is given. An NQR line leaves out the hyperfine field of that order, which would split it.", "The remaining notes are on the crystal's structure and ground state.", "r²SCAN puts the magnetic metals Cr, Fe and Co too low in energy beside many of their compounds, so one that has been made can seem unstable, most of all where that element is among its competing phases.", "r²SCAN can give a metal moments that are too large, or that the real one lacks, and can choose the wrong order."], "caution": "Some of these results are doubtful; see the notes after them.", "values": {"sites": {"Y": {"Vzz_1e21_V_per_m2": -6.58, "asymmetry": 0.5}, "Mg1": {"Vzz_1e21_V_per_m2": 0.92, "asymmetry": 0.67, "isotope": "25Mg", "quadrupole_coupling_size_MHz": 4.44, "highest_NQR_line_MHz": 1.24}, "Mg2": {"Vzz_1e21_V_per_m2": -1.2, "asymmetry": 0.63, "isotope": "25Mg", "quadrupole_coupling_size_MHz": 5.78, "highest_NQR_line_MHz": 1.63}, "Co": {"Vzz_1e21_V_per_m2": -2.83, "asymmetry": 0.03, "Vzz_axis": "at 89° to its shortest bond (to Co)", "isotope": "59Co", "quadrupole_coupling_size_MHz": 28.7, "highest_NQR_line_MHz": 6.16}}}, "structure": {"cell": {"a": 5.309, "b": 5.479, "c": 7.19, "alpha": 68.31, "beta": 78.93, "gamma": 61.78}, "sites": [["Y", "2i", 0.2423, 0.3129, 0.3433], ["Mg", "2i", 0.0854, 0.9299, 0.8113], ["Mg", "2i", 0.4065, 0.2813, 0.8425], ["Co", "2i", 0.2957, 0.7073, 0.4993]], "relaxed_in": "r²SCAN", "starting_structure": "a calculated one from the Alexandria database"}, "ground_state": {"method": "r²SCAN", "program": "dft", "energy_above_hull_meV_per_atom": 80, "magnetic_order": "antiferromagnetic"}, "notes_on_the_results": {"notes": ["By Löwdin's projections, Co's d orbitals hold 8.00 electrons, and dxy + dx²−y² − (dxz + dyz)/2 − dz² is −0.15, with z along the axis of Vzz. These counts move charge from anions to cations, so they compare only between sites with like neighbours, and to about 0.03 electron. A positive imbalance makes Vzz more positive, but uneven p orbitals, which aren't counted, often outweigh it.", "At Y, Mg1 and Mg2, a coarser mesh of k-points may change the gradient by up to a quarter, or by 0.04 × 10²¹ V/m² where it is small.", "The remaining notes are on the crystal's structure and ground state.", "The crystal's relaxation began in space group C2/c with 8 atoms in the primitive cell, and didn't keep that symmetry.", "Against the structure on which the magnetic orders were first compared, the lowest one's relaxation strains the crystal by up to 1.2% and shifts atoms by up to 0.25 Å."]}, "run_times": {"this_property": ["r²SCAN single point with electric field gradients, 2 runs (16 atoms, spin-polarised): 68 s (270 k-points) and 2.2 min (576 k-points) on 16 vCPUs (AMD EPYC).", "r²SCAN single point (16 atoms, 270 k-points, spin-polarised): 79 s on 16 vCPUs (AMD EPYC).", "Together these used 75 vCPU-minutes."]}}